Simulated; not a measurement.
{"kind": "a ferroelectric domain wall in a random alloy", "material": "Al₀.₈₃₃Yb₀.₁₆₇N", "phase": "wurtzite (P6₃mc), whose non-polar parent has flat hexagonal layers. That phase is assumed, and needn't be the stable one, nor switch in practice", "condition": "on its own relaxed lattice", "wall": "180° wall on (10-10), the zigzag inversion boundary IDB*", "method": "Plane-wave PAW DFT at 0 K, with no applied field and no zero-point energy, in the DFT code, whose builds are named with the runs below. The main method is r²SCAN+rVV10, on whose forces the structures were relaxed. The periodic cell has 216 sites and two walls, and is 25 Å long. It holds one random arrangement (number 1), with the guests spread evenly over the planes, and its lattice is the single domain's, relaxed in the host's shape. The wall's energy is the mean of four walls, from two cells in which the domains have changed places, so that the alloy's local preference for either domain cancels. One wall was then put at four places, 2.8 Å apart, which climbing elastic bands join, with the wall held flat, so that all the rows of atoms in one plane reverse together. A wall that moves row by row meets lower barriers. The learned potential PET-MAD proposed starts and steps. It relaxed 6 shaken copies of each single domain, 11 of each place of the wall and several starting paths for each band, and DFT tried the lowest. A copy of a single domain in which a row had reversed wasn't counted, though in a rich alloy one can be lower. The values in r²SCAN, PBEsol, LDA and HSE06 are single points on the main method's structures, stretched as each one's lattice of the pure host is, which tend to agree better than separate relaxations would. In a rich alloy the pure host's stretch leaves the other methods under stress. The DFT code's energies are on a shifted 2×2×1 k-mesh, at a cutoff of 540 eV (510 in HSE06). Its search for lower electronic states was on for each of those points, which were closed shells, without spin. Yb's 4f shell is held in the core, as in a 3+ ion.", "numerical_checks": "One arrangement in a small cell is only a sample. Along one series of AlScN the wall's energy strayed from a smooth trend by up to about 20%. Barriers hold only for the cell that is named, since in AlN eight lone defects' effects on one changed by 100% of their mean size, on average, in a cell of twice the area.", "series": ["The 180° wall on (10-10), the zigzag inversion boundary IDB*, in AlN alloyed with Yb, in arrangement 1, changing the share of its Al that is replaced", "The 180° wall on (10-10), the zigzag inversion boundary IDB*, in AlN with about 17% of its Al replaced, in arrangement 1, changing the guests"], "lab_check": "No measured barrier or binding energy was found, nor any directly measured wall energy, so those are unchecked. The main method met five of six marks on walls' structure and gap, which were set beforehand. At GaN's (10-10) wall one domain's Ga layers lie 7.5 pm along c from the other's N layers, against a measured 8 ± 1 (7% less), and the wall expands by 4.7 pm, against 0 ± 4, which is the miss (1.7% of the planes' spacing; Labat et al., doi:10.1021/acsnano.5b03857). That plane is lower than (11-20), as is seen. The gap there is unchanged within 0.4%, where luminescence suggests a fall of 0.55% (arXiv:1607.04036). That met its mark only barely, so small changes of a gap shouldn't be trusted. In GaN with 31% Sc, the steps between facing columns are 2% larger for the metals, and 15% smaller for N, than those imaged in a film that its authors modelled at that share (arXiv:2312.08645).", "wall_energy_mJ_per_m2": {"r²SCAN+rVV10": 201, "r²SCAN": 191, "PBEsol": 193, "LDA": 204, "HSE06": 189}, "mean_barrier_of_the_three_steps_in_both_directions_mJ_per_m2": {"r²SCAN+rVV10": 489, "r²SCAN": 489, "PBEsol": 445, "LDA": 467, "HSE06": 488}, "agreement": "The methods agree on the sign of the wall's energy, and span 7% of the largest value. The methods agree on the sign of the mean barrier to one step of the wall, and span 9% of the largest value.", "frame": "The wall lies in the xy plane, with the domain A above it and B below, and a step moves it upwards, so that B grows. From the non-polar parent, A's cations are shifted against its anions towards +x, and B's towards −x, and at a 90° wall both towards +z as well. A row is a line of atoms along x.", "steps": [{"band": 1, "cations_in_the_rows_that_reverse": {"Al": 10, "Yb": 2}, "barrier_upwards_and_downwards_eV": {"r²SCAN+rVV10": [2.599, 2.77], "r²SCAN": [2.604, 2.785], "PBEsol": [2.377, 2.553], "LDA": [2.448, 2.62], "HSE06": [2.593, 2.785]}}, {"band": 2, "cations_in_the_rows_that_reverse": {"Al": 10, "Yb": 2}, "barrier_upwards_and_downwards_eV": {"r²SCAN+rVV10": [3.07, 3.282], "r²SCAN": [3.081, 3.28], "PBEsol": [2.814, 2.999], "LDA": [2.906, 3.099], "HSE06": [3.057, 3.273]}}, {"band": 3, "cations_in_the_rows_that_reverse": {"Al": 10, "Yb": 2}, "barrier_upwards_and_downwards_eV": {"r²SCAN+rVV10": [3.165, 2.973], "r²SCAN": [3.17, 2.982], "PBEsol": [2.896, 2.708], "LDA": [2.988, 2.8], "HSE06": [3.158, 2.953]}}], "in_r²SCAN+rVV10": {"lattice_Å": {"a": 3.212, "c": 5.061}, "shift_between_the_domains_as_a_share_of_the_pure_host's": 0.98, "wall's_area_in_the_cell_Å2": 97.5, "pure_host's_wall_energy_mJ_per_m2": 257, "bonds_and_charges": {"about": "An ion's neighbours are the counter-ions within 1.27 times the mean of its three shortest bonds.", "in_a_single_domain": {"Al": {"ions_by_number_of_neighbours": {"4": 90}, "shortest_mean_longest_bond_Å": [1.821, 1.909, 2.042], "least_and_most_Bader_charge": [2.48, 2.5]}, "N": {"least_and_most_Bader_charge": [-2.5, -1.97]}, "Yb": {"ions_by_number_of_neighbours": {"4": 17, "5": 1}, "shortest_mean_longest_bond_Å": [2.085, 2.171, 2.688], "least_and_most_Bader_charge": [1.88, 1.96]}}, "within_2.9_Å_of_the_walls": {"Al": {"ions_by_number_of_neighbours": {"4": 40}, "shortest_mean_longest_bond_Å": [1.823, 1.902, 2.022], "least_and_most_Bader_charge": [2.48, 2.5]}, "N": {"least_and_most_Bader_charge": [-2.51, -2.18]}, "Yb": {"ions_by_number_of_neighbours": {"4": 4, "5": 4}, "shortest_mean_longest_bond_Å": [2.098, 2.223, 2.706], "least_and_most_Bader_charge": [1.88, 1.97]}}}}, "gap_on_the_k-mesh,_which_misses_Γ,_in_a_single_domain_and_with_the_walls_eV": {"r²SCAN+rVV10": [4.55, 4.42], "HSE06": [5.32, 5.21]}, "structure_in_r²SCAN+rVV10": {"about": "The atoms within 2.9 Å of the plane where the domains were joined, in Å.", "cell": [[10.122, 0.0, 0.0], [0.0, 9.636, 0.0], [0.106, 1.571, 25.068]], "atoms": ["Al -0.389 6.286 -1.886", "N 2.791 6.404 -1.690", "Al -0.357 0.062 -1.894", "N 2.474 -0.049 -1.813", "Al -0.381 3.250 -1.851", "N 2.768 3.241 -1.857", "Al 4.698 6.355 -1.746", "N 7.866 6.133 -1.958", "Yb 4.692 0.020 -1.764", "N 7.864 0.193 -1.917", "Al 4.681 3.241 -1.849", "N 7.854 3.229 -1.886", "Al 2.032 7.957 -0.976", "N 0.010 7.983 -0.967", "Al 2.053 1.668 -1.048", "N 0.145 1.643 -1.000", "Al 2.234 4.793 -0.898", "N 0.297 4.794 -0.930", "Yb 7.538 7.991 -0.901", "N 5.326 7.838 -0.802", "Al 7.300 1.703 -0.971", "N 5.384 1.822 -0.847", "Al 7.139 4.698 -1.024", "N 5.211 4.775 -0.945", "Al 0.303 7.981 0.983", "N 2.186 7.859 0.846", "Al 0.286 1.671 0.915", "N 2.182 1.805 0.784", "Al 0.430 4.795 0.991", "N 2.354 4.795 1.013", "Al 5.454 8.020 1.067", "N 7.347 8.172 1.238", "Al 5.512 1.651 1.008", "N 7.457 1.598 0.924", "Al 5.333 4.728 0.950", "N 7.220 4.543 0.815", "Yb 2.750 9.669 1.843", "N -0.143 9.651 1.887", "Al 2.887 3.175 1.806", "N -0.275 3.238 1.838", "Al 2.906 6.423 1.801", "N -0.087 6.383 1.889", "Al 7.994 9.751 1.904", "N 4.920 9.676 1.829", "Al 7.954 3.160 1.801", "N 4.798 3.169 1.907", "Yb 7.881 6.245 1.899", "N 4.859 6.380 1.889"]}, "run_times": ["r²SCAN+rVV10 relaxation of the unit cell, with starts or steps proposed by the learned potential PET-MAD, and its Berry phases (4 atoms): 26 s on 8 vCPUs (AMD EPYC).", "r²SCAN+rVV10 relaxations and elastic bands of a clean wall in the DFT code, with starts or steps proposed by the learned potential PET-MAD (36 atoms): 259 s on 8 vCPUs (AMD EPYC).", "r²SCAN+rVV10 single points, with a search for lower electronic states (36 atoms): 39 s on 8 vCPUs (AMD EPYC).", "r²SCAN+rVV10 relaxations of the alloy's two single domains, in the DFT code, with starts or steps proposed by the learned potential PET-MAD (216 atoms): 345 s on 16 vCPUs (AMD EPYC).", "r²SCAN+rVV10 relaxations of the alloy with the wall at one place, in the DFT code, with starts or steps proposed by the learned potential PET-MAD, 5 runs (216 atoms): 214 to 321 s each on 16 vCPUs (AMD EPYC).", "r²SCAN+rVV10 elastic bands of one step of the wall, in the DFT code, with starts or steps proposed by the learned potential PET-MAD, 3 runs (216 atoms): 1,467 to 2,220 s each on 16 vCPUs (AMD EPYC).", "r²SCAN+rVV10 single points, with a search for lower electronic states (216 atoms): 919 s on 16 vCPUs (AMD EPYC).", "r²SCAN relaxation of the unit cell, with starts or steps proposed by the learned potential PET-MAD, and its Berry phases (4 atoms): 22 s on 8 vCPUs (AMD EPYC).", "r²SCAN single points, with a search for lower electronic states (216 atoms): 932 s on 16 vCPUs (AMD EPYC).", "PBEsol relaxation of the unit cell, with starts or steps proposed by the learned potential PET-MAD, and its Berry phases (4 atoms): 20 s on 8 vCPUs (AMD EPYC).", "PBEsol single points, with a search for lower electronic states (216 atoms): 516 s on 16 vCPUs (AMD EPYC).", "LDA relaxation of the unit cell, with starts or steps proposed by the learned potential PET-MAD, and its Berry phases (4 atoms): 17 s on 8 vCPUs (AMD EPYC).", "LDA single points, with a search for lower electronic states (216 atoms): 686 s on 16 vCPUs (AMD EPYC).", "HSE06 relaxation of the unit cell, with starts or steps proposed by the learned potential PET-MAD (4 atoms): 19 s on 8 vCPUs (AMD EPYC).", "HSE06 single points, with a search for lower electronic states (216 atoms): 127 s on one H200."]}